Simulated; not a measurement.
{"formula": "In3AsSe6", "space_group": "P-1", "property": "relaxed structure and formation energy", "method": {"name": "r²SCAN+rVV10", "program": "dft", "known_error": "On compounds with a large volume per atom in our tests, it missed measured formation enthalpies by 0.06 eV per atom and volumes by 1.7% on average. Its competing phases and elements may have used any of our builds. Put on one zero, their energies agreed within 0.13 meV per atom in nine of ten, but about one magnetic run in fifty ended in another state."}, "notes": ["The hull is built from a list of measured and predicted phases of these elements, in the same method. Most of those were relaxed by a learned potential and then loosely by DFT, which in a few left the potential's cell as it was.", "A label such as In1 counts that element's sites, in the structure's order.", "The formation energy is relative to fcc In, grey As and trigonal Se."], "caution": "Some of these results are doubtful; see the notes after them.", "structure": {"cell": {"a": 4.043, "b": 11.41, "c": 12.851, "alpha": 108.5, "beta": 92.4, "gamma": 102.27}, "sites": [["In", "2i", 0.0411, 0.1721, 0.1185], ["In", "2i", 0.2369, 0.6769, 0.2775], ["In", "2i", 0.347, 0.6409, 0.6429], ["As", "2i", 0.1261, 0.0899, 0.7663], ["Se", "2i", 0.0459, 0.192, 0.3383], ["Se", "2i", 0.2651, 0.5461, 0.4054], ["Se", "2i", 0.2572, 0.9506, 0.0939], ["Se", "2i", 0.2898, 0.3358, 0.8579], ["Se", "2i", 0.2704, 0.9144, 0.3806], ["Se", "2i", 0.3694, 0.6657, 0.8599]], "relaxed_in": "r²SCAN+rVV10", "before_relaxation": {"source": "a calculated one from the Alexandria database", "space_group": "P-1", "cell": {"a": 4.038, "b": 11.326, "c": 13.905, "alpha": 108.38, "beta": 93.44, "gamma": 99.61}, "sites": [["In", "2i", 0.0156, 0.1768, 0.1029], ["In", "2i", 0.2652, 0.7031, 0.2876], ["In", "2i", 0.3781, 0.6171, 0.6838], ["As", "2i", 0.1173, 0.0612, 0.7629], ["Se", "2i", 0.0326, 0.2131, 0.3127], ["Se", "2i", 0.2299, 0.558, 0.4001], ["Se", "2i", 0.2621, 0.9586, 0.0963], ["Se", "2i", 0.2695, 0.3128, 0.8399], ["Se", "2i", 0.3238, 0.9494, 0.3732], ["Se", "2i", 0.4155, 0.6576, 0.8851]]}}, "values": {"formation_energy_eV_per_atom": -0.505, "energy_above_hull_meV_per_atom": 35, "cohesive_energy_eV_per_atom": 3.23, "band_gap_eV": 1.04, "gap_is_direct": false, "least_direct_gap_eV": 1.55, "density_g_per_cm3": 5.44, "volume_Å3_per_atom": 27.28, "magnetic_order": "none", "dimensions_of_bonding": 3, "is_polar": false, "nearest_neighbours_Å": {"As–Se": 2.41, "In–Se": 2.56}, "neighbours": {"In1": "5 Se at 2.63 to 2.78 Å [InSe₅ square pyramid]", "In2": "4 Se (1 at 2.56, 1 at 2.58 and 2 at 2.64 Å) [InSe₄, with angles of 91 to 128°]", "In3": "6 Se at 2.69 to 2.87 Å [InSe₆ octahedron, angles 77 to 97°]", "As": "4 Se (3 at 2.41 to 2.60 and 1 at 2.98 Å)", "Se1": "3 In (1 at 2.69, 1 at 2.72 and 1 at 2.76 Å) and 1 As at 2.98 Å", "Se2": "4 In at 2.56 to 2.87 Å", "Se3 and Se4": "1 As at 2.51 to 2.60 Å and 2 In at 2.64 to 2.78 Å", "Se5": "1 As at 2.41 Å and 1 In at 2.58 Å (As–Se–In 88°)", "Se6": "3 In (1 at 2.63, 1 at 2.70 and 1 at 2.71 Å)"}, "shortest_distances_of_other_pairs_Å": {"In–In": 3.61}, "lowest_mixture_of_other_formulas": [{"formula": "In2Se3", "space_group": "I4_1/amd", "share_of_atoms": 0.75, "formation_energy_eV_per_atom": -0.674, "structure_is_by_analogy": true}, {"formula": "As2Se3", "space_group": "P2_1/c", "share_of_atoms": 0.25, "formation_energy_eV_per_atom": -0.137, "structure_is_from": "the Materials Project"}], "energy_above_that_mixture_meV_per_atom": 35}, "notes_on_the_results": {"notes": ["DFT reaches this structure both by itself and after a learned potential has taken the relaxation's first steps. No distortion of lower symmetry was looked for, except any that an order of spins or orbitals brings, so the crystal may be unstable against one.", "The crystal's relaxation moved far from the starting structure.", "Through its 5 Se, In1 shares edges with 3 In and 1 As, and corners with 2 In (In–Se–In 99°) and 1 As. Through its 4 Se, In2 shares an edge with 1 As, and corners with 5 In (In–Se–In 100 to 126°) and 1 As. Through its 6 Se, In3 shares edges with 6 In, and corners with 3 In (In–Se–In 107 to 126°) and 2 As. Through its 4 Se, As shares edges with 2 In, and corners with 4 In.", "The crystal's strongest bonds, judged by their lengths, formed layers before its relaxation, and now form a three-dimensional network. A bond that joins them, In–Se, has shortened from 3.78 to 2.87 Å.", "No moments survive from a start with parallel spins.", "The band gap is indirect, from a point near k = (0.24, −0.58, 0.15) to a point near k = (0, −0.13, 0.03). The least direct gap lies at a point near k = (0.45, −0.59, 0.37). Here k is in the reciprocal axes of the conventional cell.", "At its size, the gap in r²SCAN+rVV10 is typically 20 to 40% too narrow, by our tests, and can be under half the real one."]}, "run_times": {"relaxation_and_ground_state": ["The learned potential PET-MAD, first guess at the structure, which DFT may not use (20 atoms): 13 s on 4 vCPUs (Intel Xeon).", "r²SCAN+rVV10 single point, 2 runs (20 atoms, 20 k-points, spin-polarised): 23 to 30 s each on 16 vCPUs.", "r²SCAN+rVV10 single point (20 atoms, 90 k-points): 3 s on one H100 GPU.", "r²SCAN+rVV10 relaxation, 2 runs (20 atoms): 15 s (16 k-points, 2 steps) and 26 s (20 k-points, 9 steps) on 16 vCPUs.", "r²SCAN+rVV10 relaxation (20 atoms, 16 k-points, 12 steps): 2.3 min on 4 vCPUs (Intel Xeon Platinum 8488C).", "r²SCAN+rVV10 single point with band energies, 2 runs (20 atoms, 20 k-points): 73 s (bands at 107 k-points) and 87 s (bands at 30 k-points) on 4 vCPUs.", "r²SCAN+rVV10 single point with band energies (20 atoms, 20 k-points, bands at 61 k-points): 3 s on one H100 GPU.", "r²SCAN+rVV10 single point with band energies (20 atoms, 20 k-points, bands at 75 k-points): 32 s on 16 vCPUs (AMD EPYC).", "Together these used 54 vCPU-minutes and 7 s of an H100."]}}